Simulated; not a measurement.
{"formula": "Rb3BS3", "space_group": "P2_1/c", "property": "dielectric response", "method": {"name": "r²SCAN perturbation theory for the field, and r²SCAN+rVV10 finite displacements for the vibrations, at 0 K", "program": "dft", "known_error": "In our tests against measurements, in r²SCAN, electronic permittivities of main-group and closed-shell compounds were typically 4% too high (65 crystals), and static ones under 20 were 4% off (85, mostly measured at room temperature)."}, "notes": ["The indices and the reflectance, at normal incidence, hold well below the gap and above the vibrations, and the polarisability is by Clausius and Mossotti's relation. A single permittivity is a mean over directions, and the single index and the reflectance follow from the mean electronic permittivity. The principal indices are listed lowest first, and the birefringence is their spread.", "Tensors have x along a and y in the plane of a and b, and a Born tensor is that of the atom at its site's listed position, with a row for each direction of the field. An element's sites are numbered in the structure's order.", "The listed frequencies are harmonic, at Γ and transverse, with each degenerate set given once. Stability away from Γ wasn't calculated.", "The remaining notes are on the crystal's structure and ground state.", "The gap in r²SCAN+rVV10 is typically 20 to 30% too narrow, by our tests."], "caution": "The crystal's structure or ground state is in some doubt; see the notes after the results.", "structure": {"cell": {"a": 10.107, "b": 6.345, "c": 13.029, "beta": 103.33}, "sites": [["Rb", "4e", 0.0364, 0.222, 0.3588], ["Rb", "4e", 0.2574, 0.6494, 0.4931], ["Rb", "4e", 0.4009, 0.0619, 0.2996], ["B", "4e", 0.2331, 0.1199, 0.6274], ["S", "4e", 0.0827, 0.2136, 0.1179], ["S", "4e", 0.2814, 0.5735, 0.2349], ["S", "4e", 0.3409, 0.1536, 0.5334]], "relaxed_in": "r²SCAN+rVV10", "starting_structure": "a measured one from the Crystallography Open Database"}, "values": {"static_permittivity": 6.56, "electronic_permittivity": 3.19, "ionic_permittivity": 3.37, "refractive_index": 1.79, "principal_refractive_indices": [1.755, 1.771, 1.832], "birefringence": 0.077, "reflectance_below_the_gap": 0.08, "electronic_polarisability_Å3_per_formula_unit": 20.5, "static_permittivity_tensor": [[7.1, 0, -0.42], [0, 6.33, 0], [-0.42, 0, 6.26]], "electronic_permittivity_tensor": [[3.27, 0, -0.13], [0, 3.14, 0], [-0.13, 0, 3.17]], "born_charges_e": [{"site": "Rb1", "mean": 1.13, "tensor": [[1.08, 0.06, -0.03], [0.09, 1.11, 0.02], [-0.02, -0.01, 1.21]]}, {"site": "Rb2", "mean": 1.2, "tensor": [[1.11, 0.03, 0.01], [0, 1.34, 0.14], [-0.06, 0.05, 1.15]]}, {"site": "Rb3", "mean": 1.17, "tensor": [[1.23, -0.13, 0.06], [-0.12, 1.11, -0.08], [0.12, -0.05, 1.17]]}, {"site": "B", "mean": 1.41, "tensor": [[1.79, -0.75, -0.64], [-0.88, 1.1, -1.06], [-0.6, -1.07, 1.35]]}, {"site": "S1", "mean": -1.64, "tensor": [[-2.06, -0.72, -0.06], [-0.69, -1.67, -0.09], [-0.04, -0.13, -1.18]]}, {"site": "S2", "mean": -1.64, "tensor": [[-1.24, -0.11, -0.03], [-0.12, -1.81, -0.7], [-0.06, -0.69, -1.88]]}, {"site": "S3", "mean": -1.63, "tensor": [[-1.9, -0.03, 0.68], [0.01, -1.18, 0.07], [0.66, 0.13, -1.81]]}], "infrared_active_frequencies_cm-1": [34, 38, 49, 52, 53, 59, 64, 66, 70, 71, 74, 81, 83, 91, 96, 98, 105, 107, 109, 128, 130, 135, 136, 139, 143, 155, 156, 269, 269, 277, 277, 442, 443, 492, 493, 781, 784, 802, 805], "permittivity_that_each_adds": [0.01, 0.02, 0.04, 0.12, 0.01, 0.0, 0.01, 0.07, 0.0, 0.14, 0.04, 0.06, 0.06, 0.08, 0.56, 0.25, 0.1, 0.36, 0.01, 0.11, 0.53, 0.01, 0.19, 0.09, 0.01, 0.22, 0.08, 0.0, 0.0, 0.0, 0.0, 0.0, 0.0, 0.0, 0.0, 0.06, 0.06, 0.08, 0.0], "other_optical_frequencies_cm-1": [40, 43, 47, 47, 49, 51, 52, 55, 55, 61, 62, 76, 76, 78, 80, 85, 86, 94, 98, 101, 106, 110, 127, 130, 133, 136, 140, 145, 155, 158, 269, 269, 276, 277, 443, 443, 492, 493, 780, 796, 814, 818], "highest_polar_longitudinal_frequency_cm-1": 832}, "ground_state": {"method": "r²SCAN+rVV10", "program": "dft", "energy_above_hull_meV_per_atom": 0, "magnetic_order": "none"}, "notes_on_the_results": {"notes": ["Of the 3.37 that the ions add to the mean permittivity, 0.56 comes from the vibration at 96 cm⁻¹ (kinetic energy 52% Rb and 45% S), 0.53 from that at 130 cm⁻¹ (65% S and 31% Rb) and 0.36 from that at 107 cm⁻¹ (60% S and 37% Rb). The lowest vibration that adds 0.1 or more is at 52 cm⁻¹ (87% Rb and 13% S), and adds 0.12. The polar vibrations' mean frequency, weighted by what each adds and taken over inverse squares, is 101 cm⁻¹. That leaves out those under 52 cm⁻¹, which together add only 0.07.", "The lowest optical vibration's kinetic energy is 82% Rb and 16% S, and the highest one's 84% B and 16% S.", "The structure's symmetry forbids piezoelectricity.", "The remaining notes are on the crystal's structure and ground state.", "Learned potentials relaxed some other structures of this formula and put them higher, and DFT didn't calculate them, so one may still be lower."]}, "run_times": {"this_property": ["r²SCAN+rVV10 finite-difference Γ-point phonons with their ground state (28 atoms, 12 k-points): 3.5 min on 16 vCPUs (AMD EPYC).", "r²SCAN DFPT permittivity and Born charges with their ground state (28 atoms, 12 k-points, further k-points of its own for the field's response): 26 s on 16 vCPUs (AMD EPYC).", "Together these used 63 vCPU-minutes."]}}